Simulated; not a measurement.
{"formula": "Cr2Ti4O11", "space_group": "P-1", "property": "band gap", "method": {"name": "HSE06, without phonons or spin–orbit coupling", "program": "dft", "known_error": "In our tests on 44 magnetic insulators of 3d metals, HSE06 missed the measured gap, mostly an edge of absorption, by 0.7 eV on average, and was usually too wide."}, "notes": ["Whether the gap is direct is judged in the zone of the magnetic cell, which is twice as large as the crystal's primitive cell and folds its bands.", "Excitations within a partly filled d shell can absorb light far below this gap.", "The remaining notes are on the crystal's structure and ground state.", "r²SCAN+U can choose the wrong magnetic order, or give one to a crystal that really has none."], "values": {"band_gap_eV": 2.84, "gap_type": "indirect", "least_direct_gap_eV": 2.88, "sizes_of_the_largest_moments_within_atomic_spheres_μB": {"Cr": 2.4}}, "structure": {"cell": {"a": 5.466, "b": 7.159, "c": 9.603, "alpha": 89.98, "beta": 99.09, "gamma": 108.68}, "sites": [["Cr", "2i", 0.1639, 0.1921, 0.4437], ["Cr", "2i", 0.1759, 0.6911, 0.4462], ["Ti", "2i", 0.2249, 0.6432, 0.0909], ["Ti", "2i", 0.227, 0.1405, 0.0919], ["Ti", "2i", 0.313, 0.0638, 0.7415], ["Ti", "2i", 0.3178, 0.5673, 0.7296], ["O", "2i", 0.0102, 0.4055, 0.3883], ["O", "2i", 0.0523, 0.0726, 0.2529], ["O", "2i", 0.0983, 0.8613, 0.0262], ["O", "2i", 0.1233, 0.5177, 0.895], ["O", "2i", 0.1835, 0.2964, 0.6465], ["O", "2i", 0.2176, 0.9582, 0.5371], ["O", "2i", 0.3382, 0.7597, 0.2795], ["O", "2i", 0.3624, 0.4192, 0.1522], ["O", "2i", 0.4091, 0.1993, 0.9222], ["O", "2i", 0.4379, 0.8563, 0.7999], ["O", "2i", 0.4756, 0.6665, 0.571]], "relaxed_in": "r²SCAN+U (U = 1 eV on Cr and 1.4 eV on Ti)", "starting_structure": "a calculated one from the Open Quantum Materials Database"}, "ground_state": {"method": "r²SCAN+U", "program": "dft", "energy_above_hull_meV_per_atom": 30, "band_gap_eV": 1.72, "magnetic_order": "antiferromagnetic"}, "run_times": {"this_property": ["HSE06 single point with band energies (68 atoms, 8 k-points, bands at 5 k-points, spin-polarised): 1.9 min on 32 vCPUs (AMD EPYC)."]}}